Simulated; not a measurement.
{"formula": "HgZnS2", "space_group": "Pmn2_1", "property": "point defect", "of": {"defect": "Li on Zn's site"}, "method": {"name": "HSE06 supercell at one k-point, with the atoms held where r²SCAN left them after a search in PBEsol, and corrected for its size", "program": "VASP 6.6.1, with our DFT code for the band gap and the permittivities, and pydefect 0.10.1 for the correction"}, "notes": ["Charges from +3 to −1 were calculated, in a supercell of 48 atoms whose images lie 9.6 Å apart. There, at one mean-value k-point, away from Γ, VASP relaxed 15 defect structures with PBEsol, and then, with r²SCAN, the best at each charge that the defect held. A relaxation stops, often at its first step in the second functional, once it is predicted to gain under 4 meV more in the first or 8 meV in the second, and that gain is counted. One that runs out of steps may have up to 50 meV left. The size correction (after Kumagai and Oba) uses a static permittivity of 12.1 to 14.9 by axis.", "Only the nearest neighbours are listed, so longer bonds may be left out.", "A shallow level's depth isn't the hybrid's own, since the model takes its mass and permittivity from the study in r²SCAN."], "caution": "Some of these results are doubtful; see the notes after them.", "structure": {"cell": {"a": 3.957, "b": 7.012, "c": 6.495}, "sites": [["Hg", "2a", 0, 0.1002, 0], ["Zn", "2a", 0, 0.4212, 0.4962], ["S", "2a", 0, 0.1066, 0.6062], ["S", "2a", 0, 0.4409, 0.1331]], "relaxed_in": "r²SCAN", "starting_structure": "a calculated one from the Alexandria database"}, "values": {"host_band_gap_eV": 1.49, "stable_charges": [0, -1], "transition_levels": [{"charges": "0/-1", "above_valence_band_eV": 0.03, "below_conduction_band_eV": 1.46, "kind": "shallow acceptor"}]}, "ground_state": {"method": "r²SCAN", "program": "our DFT code", "energy_above_hull_meV_per_atom": 39, "magnetic_order": "none"}, "notes_on_the_results": {"notes": ["VASP then ran HSE06 on two of the defect's structures and on the perfect cell, with the atoms held. Those are the states that were stable in r²SCAN or might become so, and the hybrid hasn't tested any other charge. The valence-band top is the perfect cell's highest level, moved by r²SCAN's step from its k-point to the true top, and the gap of 1.5 eV is HSE06's by our DFT code. These values leave out spin–orbit coupling, which hardly changes the ground state's gap.", "As the Fermi level rises through the gap, the defect's charge goes from 0 to −1. (0/−1) is shallow: no deeper state of its hole was found, and a hydrogen-like model with a calculated band mass of 0.41 free-electron masses binds it by roughly 0.03 eV. No positive state was found to be stable in the gap.", "Counting from the valence-band top, the study from r²SCAN's energies, in the same gap, has (0/−1) shallow, about 0.03 eV from the valence-band top by a hydrogen-like model.", "At a charge of −1, it has 4 S at 2.37 to 2.44 Å, where Zn had 4 S at 2.32 to 2.37 Å.", "In HSE06 some of the charge is in a band at a charge of 0, so that state is left out.", "These further numbers aren't settled. A state at a charge of 0 isn't counted, since some of the charge is in a band. If it is counted, then by HSE06's own states, at 0 and −1, (0/−1) lies 0.04 eV above the valence-band top. The energy of so spread a hole depends on the cell. At its one k-point, the perfect crystal's highest filled level lies 0.23 eV below the valence-band top, and the hole gains up to 0.12 eV by exchange with itself.", "The remaining notes are on the crystal's structure and ground state.", "Another structure of this formula, one built by analogy in space group P-4m2, lies 5 meV per atom below the crystal.", "Without spin–orbit coupling, a narrow gap in r²SCAN of a compound of Sb, Te, Hg or Tl can be too wide as well as too narrow."], "on_the_method": {"known_error": "Only two deep acceptors' levels were checked, which were 0.06 and 0.13 eV deeper than measured."}}, "run_times": {"this_property": ["Our DFT code, r²SCAN single point (8 atoms, 54 k-points): 9 s on 4 vCPUs (Intel Xeon).", "Our DFT code, HSE06 single point (8 atoms, 108 k-points): 96 s on 16 vCPUs (Intel Xeon).", "Our DFT code, r²SCAN single point with band energies (8 atoms, 108 k-points, bands at 4 k-points): 12 s on 4 vCPUs (Intel Xeon).", "Our DFT code, r²SCAN DFPT Γ-point phonons, permittivity and Born charges with their ground state (8 atoms, 128 k-points, further k-points of its own for the field's response): 47 s on 16 vCPUs (Intel Xeon).", "pydefect, finite-size charge corrections, 17 runs: 2 s each on 4 vCPUs, summing to 34 s.", "Its runs, timed or not, include those on the perfect crystal, and the semilocal search for the defect's structures."]}}